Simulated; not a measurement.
{"formula": "CsLaNiBr6", "space_group": "P312", "property": "refractive index and optical absorption", "method": {"name": "r²SCAN+U+rVV10 by independent particles, moved to HSE06's gap, without excitons, local fields, phonons or spin–orbit coupling", "program": "dft", "known_error": "We have no test on magnets, and in our tests on 54 other crystals with direct gaps over 1.2 eV, it missed the refractive index measured below the gap by 3% on average."}, "notes": ["The onsets share the error of HSE06's gap. In our tests on 44 magnetic insulators of 3d metals, HSE06 missed the measured gap, mostly an edge of absorption, by 0.7 eV on average, and was usually too wide.", "The remaining notes are on the crystal's structure and ground state.", "In our tests on five chlorides and bromides, the gap in r²SCAN with a U was up to 1.5 eV too narrow.", "r²SCAN+U+rVV10 can choose the wrong magnetic order, or give one to a crystal that really has none."], "caution": "The crystal's structure or ground state is in some doubt; see the notes after the results.", "structure": {"cell": {"a": 7.137, "c": 7.968}, "sites": [["Cs", "1a", 0, 0, 0], ["La", "1d", "1/3", "2/3", 0.5], ["Ni", "1f", "2/3", "1/3", 0.5], ["Br", "6l", 0.3814, 0.0376, 0.6945]], "relaxed_in": "r²SCAN+U+rVV10 (U = 2.4 eV on Ni)", "starting_structure": "a calculated one from the Alexandria database"}, "values": {"refractive_index_at_long_wavelengths": 1.76, "electronic_permittivity": 3.09, "refractive_index_at_589_nm": 1.8, "refractive_index_at_589_nm_by_polarisation": {"across c": 1.81, "along c": 1.77}, "birefringence_at_long_wavelengths": 0.032, "birefringence_at_589_nm": 0.037, "abbe_number": 26, "onset_of_direct_absorption_at_1_per_μm_eV": 4.1, "onset_above_band_gap_eV": 0.19, "onset_of_direct_absorption_at_10_per_μm_eV": 4.17, "direct_absorption_at_589_nm_per_μm": 0, "efficiency_of_an_ideal_solar_cell_0.5_μm_thick_by_direct_absorption_percent": 0.0}, "ground_state": {"method": "r²SCAN+U+rVV10", "program": "dft", "energy_above_hull_meV_per_atom": 111, "magnetic_order": "ferromagnetic", "kind_of_order_is_decided_in_this_method": false}, "notes_on_the_results": {"notes": ["Every transition is moved up by 0.94 eV, which makes the least direct gap 4.10 eV, as in HSE06. The band gap in HSE06 is 3.91 eV, and without a phonon or the flip of a spin nothing is absorbed between the two.", "The transition across r²SCAN+U+rVV10's least direct gap, at M, is weak: its Kane energy 2|p|²/m is 0.10 eV, as a mean over polarisations (0.08 across c and 0.15 along c). The first transition at that point whose mean Kane energy is 1 eV or more lies 1.84 eV higher. But absorption is strong just above that gap, so the transition across the least direct gap doesn't describe the edge.", "Up to 11 eV, the mean ε₂, smoothed by 0.1 eV, has peaks of 0.73 at 4.3 eV, 3.6 at 6.1 eV and 4.8 at 8.2 eV.", "In a magnet one shift for all transitions is crude, and those within an ion's own shell, which colour many such crystals, are missing. r²SCAN+U+rVV10 misplaces the f levels of La, so the transitions from or to them are unreliable.", "The remaining notes are on the crystal's structure and ground state.", "The magnetic order is undecided, since the lowest states are too close to rank with confidence. The spins lie 7.1 Å or more apart and hardly couple, so they would be paramagnetic at all but the lowest temperatures."]}, "run_times": {"this_property": ["HSE06 single point with band energies (9 atoms, 3×3×3 k-mesh, bands at 7 k-points, spin-polarised): 1.9 min on 16 vCPUs (Intel Xeon).", "r²SCAN+U+rVV10 single point with independent-particle optics (9 atoms, 150 k-points, 75-point k-mesh for the optics, 118 bands, k·p interpolation between the k-points, spin-polarised): 29 s on 16 vCPUs (AMD EPYC).", "r²SCAN+U+rVV10 single point with independent-particle optics (9 atoms, 150 k-points, 1 k-point for the optics, 41 empty bands, spin-polarised): 41 s on 16 vCPUs (Intel Xeon).", "Together these used 49 vCPU-minutes."]}}